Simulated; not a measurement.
{"material": "amorphous SiO₂/largely crystalline HfO₂ with an oxide layer of Tc", "family": "dipole layers between amorphous silica and largely crystalline hafnia", "design": {"dopant": "Tc", "codopant": null, "share": 50}, "added_cations_1e14_per_cm2": {"Tc": 7.26}, "method": "Learned potentials made this structure. NEP89 quenched the two films, and PET-MAD relaxed them, and then, with every mass set to 25 u, melted the middle of the stack at 5000 K, held it at 3200 K for 4.5 ps, cooled it to 1400 K in 9 ps and then to 100 K, and relaxed it. r²SCAN at 500 eV (PAW, Γ point, dipole correction) then relaxed it for up to 12 steps, towards 0.12 eV/Å. Atoms tagged 0 stayed where the potentials put them, and those tagged 2 moved as one body. The undoped stacks' and crystalline oxides' values were calculated beforehand in the DFT code, with the same PAW files. A threshold shift is the vacuum step of a blank, which is the same stack with a layer of HfO₂, less this stack's. In trials with Tc alone, no chain of bonds joined the silica to the hafnia in 8 of 11 cells. The shift of such a cell is that of two separate faces with the oxide between them, and not of a bonded gate stack.", "check_against_measurements": "This method missed its check: for six elements, differences between mean shifts were 0.32 V off, where 0.25 was allowed and predicting no change gives 0.44. That supports a large change's direction, and not its size. The other quantities are unchecked. No measured shift was compared for Tc.", "limits": "There is no silicon channel, gate metal or fixed charge, and the layer was put at the interface by hand. The potentials have no explicit long-range electrostatics. PET-MAD's energies favour large dipoles more than r²SCAN's do, so it probably exaggerates differences between layers. The slab's free faces can set its gap. The melt's height is fixed by an assumed volume for each oxide, which the added thickness mostly repeats.", "note": "This is one small glass. Its step scatters from glass to glass by 0.6 to 1.2 V, depending on the layer, so only the mean of many is a prediction. A state's shares are as the DFT code divides it among the atoms, and another division would give other shares.", "zero_of_the_shifts": "The blank only adds HfO₂ to HfO₂, which should shift nothing, yet its vacuum step lies 0.26 ± 0.05 V from that of the stack with no layer, for an unknown cause. So the zero of these shifts is unsure by about that much, and those from the blank were mostly more negative than the measured ones.", "left_out_of_the_mean_because": "the gap was under 0.2 eV", "r2SCAN": {"vacuum_step_hafnia_less_silica_eV": -2.637, "slab_gap_eV": 0.092, "highest_filled_state_shares": {"O": 0.97, "Si": 0.03, "Hf": 0.0, "Tc": 0.0}, "lowest_empty_state_shares": {"O": 0.46, "Si": 0.0, "Hf": 0.03, "Tc": 0.51}, "threshold_shift_V": 1.01, "largest_force_left_eV_per_angstrom": 0.57, "dopants": {"Tc": {"effective_coordination_number": 3.93, "oxygen_bond_angstrom": 1.725, "share_of_its_oxygens_on_Si": 0.0, "share_of_its_oxygens_on_Hf": 0.45}}, "Si_O_Si_bridges": 48, "oxygens_on_one_Si": 0, "O_O_bonds": 0}, "structure_from_the_learned_potentials": {"cell_angstrom": [10.5, 10.5, 33.0], "elements": "O O O Si O Si Si Si O O O O O O Si O Si Si O O O O O O Si O Si O O Si Si Si O Si O O O Si Si O O O O O O O O Si O O O Si O Si O O O O O O Si O Si O Si O Si O Si O Si O O O O O O O Hf O O O O O O Hf Hf Hf O Hf O Hf O O Hf O O O O O O O O O O Hf O O Hf O O O O Hf O Hf Hf O O O O Hf O Hf O O Hf O O O Hf Hf O O Hf Hf Hf Hf O Hf Hf O O Hf O O O O O O Tc O Tc Tc O O O Tc Tc O O O O O O O O O O O O O O O Tc Tc O O O Tc", "tags": "101000111111111001111000110001010101111100111011101011100000001001110000112112112122122211111222121211211222112211112222212112211111212222212221111111111111111111111111111111111111", "positions_angstrom": [[5.7, 7.835, 11.706], [4.009, 0.845, 6.038], [1.173, 1.468, 12.4], [4.506, 9.771, 6.153], [3.148, 3.468, 6.505], [2.521, 4.906, 7.102], [3.27, 4.944, 10.046], [9.094, 2.96, 9.559], [5.377, 10.366, 12.601], [9.822, 5.664, 11.215], [9.279, 2.435, 12.774], [10.308, 9.123, 12.527], [1.876, 5.539, 10.554], [8.416, 7.248, 12.618], [5.263, 1.475, 12.428], [4.399, 2.02, 8.398], [7.486, 9.611, 6.344], [3.976, 1.994, 9.968], [3.698, 1.577, 12.93], [2.987, 0.809, 10.511], [7.694, 9.676, 12.094], [7.993, 0.663, 6.203], [10.472, 0.589, 6.588], [8.596, 8.468, 5.93], [6.166, 9.387, 11.629], [7.214, 5.975, 10.625], [9.773, 7.464, 6.486], [3.448, 8.718, 5.442], [9.188, 4.302, 8.615], [2.562, 0.705, 12.1], [3.411, 1.947, 7.101], [8.315, 5.852, 11.811], [0.634, 7.739, 5.596], [0.219, 2.713, 12.061], [2.069, 1.305, 7.759], [2.348, 9.593, 12.394], [1.286, 6.937, 12.622], [8.896, 8.638, 11.928], [0.85, 5.579, 11.792], [7.887, 3.006, 10.648], [2.666, 6.396, 6.394], [0.243, 10.16, 8.983], [9.063, 8.486, 10.304], [3.223, 3.371, 10.355], [0.882, 4.138, 12.563], [9.349, 5.873, 6.413], [5.909, 9.825, 10.08], [1.222, 8.473, 12.023], [1.132, 8.228, 10.397], [8.902, 1.745, 8.481], [5.308, 1.921, 10.862], [9.834, 4.478, 7.127], [4.56, 5.646, 10.725], [7.844, 3.042, 12.302], [10.457, 2.779, 10.439], [1.863, 9.152, 7.282], [10.144, 7.732, 8.063], [6.03, 9.548, 5.572], [9.42, 3.087, 6.322], [0.948, 4.583, 7.276], [9.185, 1.55, 6.881], [3.348, 5.159, 8.459], [5.77, 6.693, 10.54], [7.209, 9.273, 7.907], [2.166, 7.961, 6.168], [6.567, 2.284, 12.978], [10.4, 8.623, 9.402], [7.843, 4.615, 12.736], [1.078, 0.036, 7.643], [4.611, 9.432, 7.751], [5.838, 8.989, 8.705], [5.655, 7.423, 9.094], [3.853, 4.657, 20.187], [2.864, 0.889, 23.657], [1.654, 4.332, 27.506], [0.383, 9.732, 21.88], [8.053, 7.347, 20.513], [4.093, 0.823, 27.556], [9.626, 7.936, 21.571], [3.363, 5.965, 22.509], [1.689, 2.585, 25.549], [0.368, 0.943, 23.828], [1.653, 0.832, 27.502], [6.906, 7.826, 27.507], [2.742, 7.529, 18.555], [5.531, 4.326, 26.033], [0.282, 4.328, 26.03], [8.199, 6.075, 27.13], [8.393, 4.16, 23.595], [7.181, 2.695, 23.462], [3.364, 2.955, 22.515], [9.533, 0.798, 22.031], [0.396, 2.425, 21.665], [4.096, 4.325, 27.557], [5.53, 0.824, 26.034], [9.344, 0.828, 27.558], [6.681, 1.338, 16.284], [1.691, 9.576, 25.548], [1.192, 7.171, 21.326], [9.346, 4.327, 27.556], [0.663, 7.878, 23.932], [8.416, 7.984, 23.423], [9.662, 2.579, 25.74], [5.962, 9.026, 21.672], [10.15, 4.413, 16.724], [8.197, 9.574, 27.132], [9.667, 9.58, 25.743], [4.414, 2.574, 25.743], [7.142, 9.52, 23.284], [10.196, 8.491, 19.399], [6.941, 6.077, 25.547], [9.665, 6.077, 25.737], [4.848, 3.242, 15.53], [2.729, 6.256, 20.241], [3.227, 8.816, 22.866], [1.185, 6.094, 23.09], [8.196, 2.576, 27.133], [4.416, 9.574, 25.74], [6.942, 9.571, 25.549], [6.905, 4.329, 27.503], [1.655, 7.825, 27.5], [6.383, 8.115, 19.804], [1.692, 6.073, 25.544], [4.677, 7.603, 22.461], [5.63, 2.446, 22.008], [4.416, 6.074, 25.74], [0.28, 0.83, 26.033], [8.4, 9.726, 21.617], [4.951, 9.274, 18.583], [4.081, 1.162, 17.186], [1.603, 9.613, 23.443], [1.553, 2.596, 23.409], [9.347, 7.825, 27.553], [8.169, 0.856, 23.585], [0.283, 7.826, 26.028], [5.534, 7.824, 26.033], [2.947, 6.074, 27.129], [2.946, 2.576, 27.131], [4.096, 7.824, 27.557], [7.741, 6.036, 23.51], [2.947, 9.573, 27.131], [6.939, 2.575, 25.55], [6.903, 0.825, 27.503], [4.9, 4.46, 21.823], [6.345, 6.792, 18.257], [5.526, 0.632, 23.75], [8.274, 2.608, 18.606], [1.221, 5.313, 19.006], [3.946, 0.444, 21.123], [9.456, 4.36, 20.123], [7.116, 2.61, 19.807], [4.533, 7.295, 20.438], [5.346, 2.241, 16.791], [6.928, 6.495, 16.569], [9.748, 0.686, 19.768], [9.966, 10.154, 17.174], [5.866, 7.942, 24.017], [4.279, 1.261, 22.504], [9.402, 9.852, 18.711], [5.697, 4.116, 23.911], [5.743, 6.968, 15.466], [3.135, 9.172, 16.367], [2.245, 10.235, 18.757], [7.701, 9.463, 18.688], [8.334, 7.402, 16.311], [6.19, 6.032, 22.242], [1.36, 6.503, 16.314], [6.266, 1.158, 19.732], [0.716, 4.296, 23.943], [2.36, 4.002, 16.675], [8.13, 2.253, 21.38], [7.27, 4.86, 16.35], [5.788, 3.189, 18.236], [1.534, 4.649, 21.417], [3.291, 9.13, 18.031], [0.488, 3.728, 20.278], [6.53, 4.161, 20.456], [0.987, 2.74, 19.023], [9.687, 6.114, 22.558], [1.144, 5.058, 17.137]]}, "structure_after_r2SCAN": {"cell_angstrom": [10.5, 10.5, 33.0], "elements": "O O O Si O Si Si Si O O O O O O Si O Si Si O O O O O O Si O Si O O Si Si Si O Si O O O Si Si O O O O O O O O Si O O O Si O Si O O O O O O Si O Si O Si O Si O Si O Si O O O O O O O Hf O O O O O O Hf Hf Hf O Hf O Hf O O Hf O O O O O O O O O O Hf O O Hf O O O O Hf O Hf Hf O O O O Hf O Hf O O Hf O O O Hf Hf O O Hf Hf Hf Hf O Hf Hf O O Hf O O O O O O Tc O Tc Tc O O O Tc Tc O O O O O O O O O O O O O O O Tc Tc O O O Tc", "tags": "101000111111111001111000110001010101111100111011101011100000001001110000112112112122122211111222121211211222112211112222212112211111212222212221111111111111111111111111111111111111", "positions_angstrom": [[5.706, 7.841, 11.707], [4.009, 0.845, 6.038], [1.184, 1.474, 12.388], [4.506, 9.771, 6.153], [3.148, 3.468, 6.505], [2.521, 4.906, 7.102], [3.266, 4.945, 10.042], [9.097, 2.962, 9.55], [5.403, 10.367, 12.605], [9.815, 5.658, 11.21], [9.288, 2.443, 12.772], [10.318, 9.109, 12.521], [1.861, 5.526, 10.534], [8.423, 7.247, 12.624], [5.279, 1.469, 12.403], [4.399, 2.02, 8.398], [7.486, 9.611, 6.344], [3.978, 2.0, 9.961], [3.715, 1.56, 12.919], [2.996, 0.809, 10.503], [7.708, 9.675, 12.082], [7.993, 0.663, 6.203], [10.472, 0.589, 6.588], [8.596, 8.468, 5.93], [6.181, 9.387, 11.618], [7.201, 5.972, 10.636], [9.773, 7.464, 6.486], [3.448, 8.718, 5.442], [9.188, 4.302, 8.615], [2.564, 0.7, 12.084], [3.411, 1.947, 7.101], [8.312, 5.856, 11.808], [0.634, 7.739, 5.596], [0.227, 2.716, 12.049], [2.069, 1.305, 7.759], [2.354, 9.591, 12.385], [1.293, 6.93, 12.606], [8.904, 8.631, 11.92], [0.845, 5.576, 11.773], [7.892, 3.015, 10.647], [2.666, 6.396, 6.394], [0.243, 10.16, 8.983], [9.072, 8.466, 10.304], [3.236, 3.374, 10.366], [0.879, 4.142, 12.562], [9.349, 5.873, 6.413], [5.908, 9.829, 10.079], [1.23, 8.467, 12.008], [1.142, 8.229, 10.385], [8.902, 1.745, 8.481], [5.319, 1.914, 10.846], [9.834, 4.478, 7.127], [4.541, 5.662, 10.732], [7.855, 3.049, 12.293], [10.458, 2.784, 10.434], [1.863, 9.152, 7.282], [10.144, 7.732, 8.063], [6.03, 9.548, 5.572], [9.42, 3.087, 6.322], [0.948, 4.583, 7.276], [9.185, 1.55, 6.881], [3.348, 5.159, 8.459], [5.761, 6.697, 10.541], [7.209, 9.273, 7.907], [2.166, 7.961, 6.168], [6.574, 2.289, 12.967], [10.403, 8.623, 9.395], [7.858, 4.617, 12.748], [1.078, 0.036, 7.643], [4.611, 9.432, 7.751], [5.838, 8.989, 8.705], [5.655, 7.423, 9.094], [3.693, 4.679, 19.552], [2.672, 0.911, 22.989], [1.498, 4.328, 26.857], [0.177, 9.712, 21.215], [7.803, 7.402, 19.843], [3.937, 0.819, 26.907], [9.429, 7.933, 20.832], [3.174, 5.974, 21.867], [1.533, 2.582, 24.9], [0.186, 0.943, 23.172], [1.497, 0.828, 26.853], [6.749, 7.823, 26.858], [2.644, 7.392, 17.764], [5.374, 4.322, 25.384], [0.126, 4.325, 25.381], [8.042, 6.071, 26.481], [8.233, 4.202, 23.026], [7.063, 2.734, 22.779], [3.186, 2.963, 21.92], [9.311, 0.801, 21.344], [0.317, 2.332, 20.941], [3.939, 4.321, 26.908], [5.374, 0.82, 25.385], [9.187, 0.824, 26.909], [6.11, 1.082, 15.778], [1.535, 9.573, 24.899], [1.037, 7.173, 20.645], [9.19, 4.323, 26.907], [0.496, 7.854, 23.278], [8.275, 7.982, 22.776], [9.506, 2.576, 25.091], [5.77, 9.051, 21.063], [10.031, 4.357, 16.038], [8.041, 9.571, 26.483], [9.511, 9.576, 25.094], [4.258, 2.571, 25.094], [6.992, 9.49, 22.644], [10.013, 8.479, 18.731], [6.784, 6.074, 24.898], [9.509, 6.074, 25.088], [4.648, 3.312, 15.115], [2.563, 6.278, 19.533], [3.057, 8.889, 22.249], [0.985, 6.093, 22.389], [8.04, 2.573, 26.484], [4.259, 9.57, 25.091], [6.785, 9.568, 24.9], [6.749, 4.325, 26.854], [1.499, 7.822, 26.851], [6.165, 8.254, 19.135], [1.535, 6.07, 24.895], [4.47, 7.629, 21.815], [5.399, 2.401, 21.326], [4.259, 6.071, 25.091], [0.123, 0.827, 25.384], [8.203, 9.726, 20.961], [4.688, 9.373, 17.889], [3.456, 1.237, 16.5], [1.373, 9.588, 22.777], [1.343, 2.602, 22.756], [9.191, 7.821, 26.904], [7.963, 0.847, 22.952], [0.126, 7.822, 25.379], [5.377, 7.82, 25.384], [2.79, 6.07, 26.48], [2.789, 2.572, 26.482], [3.939, 7.82, 26.908], [7.555, 6.066, 22.846], [2.79, 9.57, 26.482], [6.783, 2.571, 24.901], [6.746, 0.822, 26.854], [4.707, 4.484, 21.198], [5.987, 6.858, 17.688], [5.313, 0.58, 23.103], [7.985, 2.526, 18.005], [1.051, 5.289, 18.331], [3.802, 0.459, 20.52], [9.36, 4.134, 19.334], [6.768, 2.506, 19.138], [4.292, 7.408, 19.805], [4.888, 2.125, 16.278], [6.929, 6.261, 16.266], [9.534, 0.685, 19.098], [9.836, 10.161, 16.494], [5.701, 7.93, 23.369], [4.108, 1.254, 21.932], [9.246, 9.851, 18.014], [5.534, 4.074, 23.239], [6.167, 6.732, 14.84], [2.943, 9.162, 15.652], [1.932, 10.053, 18.075], [7.546, 9.457, 17.952], [8.469, 6.958, 16.364], [5.975, 6.048, 21.606], [0.802, 6.773, 15.75], [6.268, 0.902, 19.316], [0.541, 4.294, 23.275], [2.247, 4.472, 15.837], [7.933, 2.284, 20.817], [7.051, 4.582, 16.313], [5.339, 2.876, 17.896], [1.34, 4.636, 20.734], [3.058, 9.063, 17.311], [0.426, 3.638, 19.558], [6.357, 4.095, 19.88], [1.042, 2.717, 18.303], [9.495, 6.118, 21.836], [0.892, 5.253, 16.435]]}, "run_times": ["melt and quench of 2 cells with the learned potential PET-MAD, 64 runs (180 atoms): 2,883 to 8,793 s each on 4 vCPUs (AMD EPYC, Intel Xeon).", "r²SCAN relaxation, 114 runs (180 atoms): 167 to 1,161 s each on 16 vCPUs (AMD EPYC, Intel Xeon).", "HSE06 single point, 4 runs (180 atoms): 916 to 1,909 s each on 16 vCPUs (AMD EPYC, Intel Xeon).", "r²SCAN relaxation (180 atoms): 895 s on 16 vCPUs (AMD EPYC)."]}